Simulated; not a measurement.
{"formula": "Na3Sb", "space_group": "P6_3/mmc", "property": "the band gap in LAK, TASK, mTASK or HLE17, semilocal stand-ins for a hybrid", "method": {"name": "a meta-GGA made for gaps, starting from the crystal as relaxed in r²SCAN+rVV10", "program": "VASP 6.6.1", "settings": {"functional": "TASK"}, "run_in": "TASK", "in_general": "Each meta-GGA is self-consistent on the ground state's structure and magnetic order, without spin–orbit coupling. In our tests against measured gaps, mean errors for s–p semiconductors and wide-gap insulators were: TASK +0.1 and −0.5 eV, mTASK +0.4 and +0.5, LAK −0.2 and −2.4, HLE17 −0.3 and −1.7, and r²SCAN −0.6 and −2.5. All were low for oxides with empty d shells, and TASK averaged −0.7 in oxides and fluorides. VASP gives the levels, and our own scripts find the band edges. Any check in GPAW calls Libxc through a wrapper of our own for LAK and HLE17, and makes some of its PAW files afresh.", "caveats": ["Where Na or a heavier alkali is a main cation, and any other metal is Bi or of groups 1 and 2, TASK can make a gap far too wide."]}, "notes": ["Where Na or a heavier alkali is a main cation, and any other metal is Bi or of groups 1 and 2, TASK can make a gap far too wide. TASK gives CsK₂Sb 2.9 eV, for a measured 1.2 (as quoted by Aryal et al., 2025). In our 19 such crystals to which r²SCAN gives under 3.5 eV, TASK lay 1.1 eV over HSE06 on average, though HSE06 may itself be too low."], "structure": {"cell": {"a": 5.305, "c": 9.436}, "sites": [["Na", "2b", 0, 0, 0.25], ["Na", "4f", "1/3", "2/3", 0.5832], ["Sb", "2c", "1/3", "2/3", 0.25]], "relaxed_in": "r²SCAN+rVV10", "starting_structure": "a measured one from the Crystallography Open Database"}, "values": {"band_gap_in_TASK_in_eV": 2.25, "excess_of_the_least_direct_gap_over_the_band_gap_in_TASK_in_eV": 0}, "notes_on_the_results": {"notes": ["Band gap in TASK, by VASP, on the structure that r²SCAN+rVV10 gave: 2.25 eV, direct, at Γ.", "Band gap in r²SCAN+rVV10 itself, by our DFT code in the ground state: 0.98 eV, direct, at Γ."]}, "run_times": {"this_calculation": ["VASP, TASK ground state and band-edge search (8 atoms, 108 k-points): 2.8 min on 16 vCPUs (AMD EPYC)."]}}